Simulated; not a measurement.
{"subject": "Diffusion of one P adatom on Mo(110)", "series": ["Adatoms on Mo(110), in which the adatom changes", "P adatoms on metals' bcc (110) faces, in which the substrate's metal changes"], "substrate": "The cell has Mo₆₄ and one adatom, in 10.89 × 10.89 Å at 109°, and is 22.2 Å high. It was cut from the bcc crystal (a = 3.143 Å in r²SCAN+rVV10), with close-packed rows along x, and its lowest 32 atoms are held. The clean slab was relaxed in each semilocal method, also from one random shake, which found nothing lower by over 0.02 eV. No other reconstruction was tried, whatever the real face does.", "method": {"r²SCAN+rVV10": "Plane-wave PAW in the DFT code, with a cutoff of 450 eV (the middle of a smooth one), 3 × 3 k-points centred on Γ, Gaussian smearing of 0.15 eV extrapolated to zero, and a dipole correction. Sites and saddles were run without spin, unless a test of each found a lower magnetic state. Each site and saddle is converged to 0.03 eV/Å on DFT's own forces, and each saddle's DFT curvature along its path is negative or nearly zero, unless a doubt says otherwise. Forces had an SCF tolerance of 1e-6 eV an atom, which is looser than the default. Each energy had the default, and the program's search for lower electronic states.", "PBEsol": "Converged in the same way at its own lattice constant (-0.4%), with a cutoff of 420 eV. Its points began at r²SCAN+rVV10's, and it had no search of its own for other sites or paths.", "RPBE": "Converged in the same way at its own lattice constant (+1.0%), with a cutoff of 420 eV. Its points began at r²SCAN+rVV10's, and it had no search of its own for other sites or paths.", "search": "The learned potential PET-MAD-S v1.6.0 and then PET-OMAD-S v1.0.0, corrected to this case's 9 r²SCAN+rVV10 points, proposed the structures. From 6 unlike places it found 1 site and traced 2 paths between sites. Exchange with the surface's atoms isn't covered. Every energy here is DFT's, but which sites a saddle joins, and the stability of each point in other directions, rest on that corrected potential.", "left_out": "The energies have no zero-point or thermal part, and no spin–orbit coupling. The cell is neutral, and the surface has no defects but those named."}, "known_errors": ["Against 87 measured barriers on flat faces, mostly of metals, r²SCAN+rVV10's median error is 26% (0.08 eV), more often too high than too low, which misses our mark of 20%. Between cases that share an adatom or a substrate and differ by over 0.1 eV, it has the right order in 169 of 186 pairs, with a mean error of 47% of the mean difference. The measurements have errors too, and those of different laboratories sometimes differ severalfold. On the 67 that all three have, the median errors are 25% in r²SCAN+rVV10, 26% in PBEsol and 19% in RPBE.", "Against 26 measured adsorption energies of metal atoms, nearly all on metals, r²SCAN+rVV10's median error is 26% (0.53 eV; always guessing the measured median gives 15%), and it binds too strongly in 21. That misses our mark of 10%.", "A harder search from other starts, begun on another potential, was made for 24 random cases of this sort. It changed none of 31 barriers by over 0.03 eV, and 2 more had a value in only one of the searches. Rearranged structures are only met by chance, and it met one over 0.1 eV below the usual search's lowest in 1 of those cases. In one its lowest site was 1.6 eV (20%) higher.", "In 15 random cases on flat metals, two more layers with a finer k-mesh and more vacuum changed barriers by a mean of 0.01 eV (2% of their mean size) and at most 0.03 eV, and adsorption energies by a mean of 0.04 eV (1% or less of their mean size) and at most 0.14 eV. In 1 case the larger cell gave no barrier. In one more the two cells' lowest sites were unlike structures, 2.8 eV apart.", "In 11 random cases on flat metals, a wider cell changed barriers by a mean of 0.01 eV (3% of their mean size) and at most 0.07 eV, and adsorption energies by a mean of 0.04 eV (1% of their mean size) and at most 0.11 eV. In one more the two cells' lowest sites were unlike structures, 1.1 eV apart."], "meanings": "An adsorption energy is from the clean slab and the free atom, and is negative where the atom binds. A barrier for hopping is the highest saddle on the lowest route that was found from the adatom's lowest site to a copy of it, less that site's energy. A structure counts as rearranged, and not as a site, if an atom of the slab has left its place, or if the adatom lies over 2 Å below where it would touch the slab from above (by covalent radii).", "energies_eV": {"barrier for hopping, in the easiest direction": {"r²SCAN+rVV10": 0.866, "PBEsol": 0.845, "RPBE": 0.775}, "adsorption energy": {"r²SCAN+rVV10": -6.004, "PBEsol": -6.221, "RPBE": -5.375}}, "agreement_between_methods": ["The barrier for hopping spans 0.091 eV among these 3 methods, or 11% of their mean size.", "The adsorption energy spans 0.846 eV among these 3 methods, or 14% of their mean size.", "They agree on the sign of each energy that more than one of them gives."], "rates_per_second": {"about": "At 25, 100, 250 and 400 °C, for crossing one copy of that saddle from the site that its barrier counts from, by transition-state theory with no tunnelling or recrossing. Every method takes r²SCAN+rVV10's prefactors, which treat the adatom alone, on a held slab, as a quantum harmonic oscillator. The prefactors haven't been checked against measurements, and an error of 0.1 eV in a barrier changes a rate 49-fold at 25 °C and 5.6-fold at 400 °C.", "hopping, in the easiest direction": {"prefactor": "4.1e12, 4.1e12, 4.0e12, 4.0e12 (from vibrations of 3.8, 8.3 and 10.1 THz at the site, and 7.4 and 10.7 THz across the saddle)", "r²SCAN+rVV10": "9.4e-3, 8.2e0, 1.8e4, 1.3e6", "PBEsol": "2.1e-2, 1.6e1, 2.9e4, 1.9e6", "RPBE": "3.2e-1, 1.4e2, 1.4e5, 6.3e6", "fastest_over_slowest": "35, 17, 7.5, 4.8"}}, "routes_in_r²SCAN+rVV10": {"barrier for hopping, in the easiest direction": "Routes of this height span the whole plane. On the corrected potential one of them has 1 move, of 2.7 Å, and advances by (0.9, -2.6) Å."}, "sites_and_saddles_in_r²SCAN+rVV10": {"lowest site": {"place": "a long bridge (the lattice's own site)", "nearest_neighbours_A": "2 Mo at 2.37, 2 Mo at 2.72", "height_over_the_clean_slab's_outermost_atom_A": 1.7, "most_displaced_atom_of_the_slab": "Mo, by 0.10 Å", "adatom's_Bader_charge_e": -0.83, "adatom's_Hirshfeld_moment_muB": 0.0, "change_in_the_work_function_eV": 0.1, "atoms_around_the_adatom_A": "P 0.00 0.00 0.00; Mo 0.96 1.36 -1.69; Mo -0.97 -1.36 -1.69; Mo 1.78 -1.26 -1.62; Mo -1.78 1.26 -1.62; Mo 0.00 0.00 -3.84"}, "saddle of the hop": {"energy_over_the_lowest_site_eV": 0.866, "place": "a short bridge", "nearest_neighbours_A": "2 Mo at 2.34", "height_over_the_clean_slab's_outermost_atom_A": 1.85, "most_displaced_atom_of_the_slab": "Mo, by 0.11 Å", "adatom's_Bader_charge_e": -0.71, "adatom's_Hirshfeld_moment_muB": 0.0, "change_in_the_work_function_eV": 0.13, "adatom's_rough_share_of_the_motion_along_the_path": 0.96, "atoms_around_the_adatom_A": "P 0.00 0.00 0.00; Mo -0.48 1.39 -1.82; Mo 0.48 -1.39 -1.82; Mo -2.26 -1.24 -1.81; Mo 2.26 1.24 -1.81; Mo -3.19 1.29 -1.85; Mo 3.19 -1.30 -1.85; Mo -1.35 -0.01 -3.97; Mo 1.35 0.01 -3.97"}}, "clean_surface": {"work_function_eV": {"r²SCAN+rVV10": 4.75, "PBEsol": 4.72, "RPBE": 4.43}, "top_layer's_d_band_centre_from_the_Fermi_level_eV": {"r²SCAN+rVV10": {"Mo": -0.22}}}, "free_atom": {"moment_muB": {"r²SCAN+rVV10": 3.0, "PBEsol": 3.0, "RPBE": 3.0}}, "run_times": ["r²SCAN+rVV10 relaxation of a bulk metal in the DFT code (1 atoms): 9 s on 8 vCPUs (AMD EPYC).", "r²SCAN+rVV10 relaxation of a clean slab (64 atoms): 388 s on 16 vCPUs (AMD EPYC).", "search for sites and paths on the learned potential PET-MAD-S v1.6.0 (65 atoms): 71 s on 8 vCPUs (Intel Xeon).", "r²SCAN+rVV10 single points that steer the search in the DFT code (65 atoms): 289 s on 16 vCPUs (Intel Xeon).", "search for sites and paths on the learned potential PET-OMAD-S v1.0.0, corrected to the DFT points so far, 2 runs (65 atoms): 144 to 146 s each on 8 vCPUs (AMD EPYC).", "r²SCAN+rVV10 points that settle a minimum, and its search for lower states, in the DFT code (65 atoms): 665 s on 16 vCPUs (AMD EPYC).", "r²SCAN+rVV10 points that settle a saddle, and its search for lower states, in the DFT code (65 atoms): 745 s on 16 vCPUs (Intel Xeon).", "r²SCAN+rVV10 single point of a clean slab, with the search for lower states, in the DFT code (64 atoms): 391 s on 16 vCPUs (AMD EPYC).", "r²SCAN+rVV10 states of a free atom in the DFT code (1 atoms): 36 s on 8 vCPUs (AMD EPYC).", "r²SCAN+rVV10 single points for the adatom's vibrations in the DFT code, 2 runs (65 atoms): 240 to 301 s each on 16 vCPUs (Intel Xeon, Intel Xeon 6975P-C).", "PBEsol relaxation of a bulk metal in the DFT code (1 atoms): 7 s on 8 vCPUs (AMD EPYC).", "PBEsol relaxation of a clean slab, 2 runs (64 atoms): 19 to 195 s each on 16 vCPUs (AMD EPYC).", "PBEsol single point of a clean slab, with the search for lower states, in the DFT code (64 atoms): 199 s on 16 vCPUs (AMD EPYC).", "PBEsol states of a free atom in the DFT code (1 atoms): 12 s on 8 vCPUs (AMD EPYC).", "PBEsol points that settle a minimum, and its search for lower states, in the DFT code (65 atoms): 300 s on 16 vCPUs (AMD EPYC 9755).", "PBEsol points that settle a saddle, and its search for lower states, in the DFT code (65 atoms): 399 s on 16 vCPUs (AMD EPYC).", "RPBE relaxation of a bulk metal in the DFT code (1 atoms): 7 s on 8 vCPUs (AMD EPYC).", "RPBE relaxation of a clean slab, 2 runs (64 atoms): 21 to 323 s each on 16 vCPUs (AMD EPYC).", "RPBE single point of a clean slab, with the search for lower states, in the DFT code (64 atoms): 215 s on 16 vCPUs (AMD EPYC).", "RPBE states of a free atom in the DFT code (1 atoms): 13 s on 8 vCPUs (AMD EPYC).", "RPBE points that settle a minimum, and its search for lower states, in the DFT code (65 atoms): 379 s on 16 vCPUs (Intel Xeon).", "RPBE points that settle a saddle, and its search for lower states, in the DFT code (65 atoms): 476 s on 16 vCPUs (Intel Xeon)."]}